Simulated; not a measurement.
{"formula": "BaSi7P10", "space_group": "P1", "property": "point defect", "of": {"defect": "interstitial P"}, "method": {"name": "r²SCAN supercell at one k-point, searched from several starting structures in PBEsol, corrected for its size, and set against HSE06's band edges", "program": "VASP 6.6.1, with our DFT code for the band edges and the permittivity, and pydefect 0.10.1 for the correction", "known_error": "This sort of defect wasn't checked systematically, but donors' levels deeper than 0.1 eV were 0.4 eV from measured ones on average, and anion vacancies' 0.6 eV; formation energies were 0.5 eV off for Schottky and Frenkel pairs, nearly all in halides, and a like calculation of neutral oxygen vacancies was 0.8 eV off."}, "notes": ["Charges from +3 to −3 were calculated, in a supercell of 54 atoms whose images lie 9.6 Å apart. There, at one mean-value k-point, away from Γ, VASP relaxed 25 defect structures with PBEsol, and then, with r²SCAN, the best at each charge that the defect held. A relaxation stops, often at its first step in the second functional, once it is predicted to gain under 4 meV more in the first or 8 meV in the second, and that gain is counted. One that runs out of steps may have up to 50 meV left. The size correction (after Kumagai and Oba) uses a static permittivity of 13.2 to 14.4 by axis."], "caution": "Some of these results are doubtful; see the notes after them.", "values": {"host_band_gap_eV": 1.38, "stable_charges": [3, 2, 1, 0], "further_charges_may_be_stable": true, "transition_levels": [{"charges": "+3/+2", "above_valence_band_eV": 0.61, "below_conduction_band_eV": 0.77}, {"charges": "+2/+1", "above_valence_band_eV": 0.78, "below_conduction_band_eV": 0.6}, {"charges": "+1/0", "above_valence_band_eV": 1.35, "below_conduction_band_eV": 0.03, "kind": "shallow donor"}], "formation_energy_with_fermi_level_at_valence_band_top_eV": {"+3": -0.47, "+2": 0.14, "+1": 0.92, "0": 2.27, "-1": 3.72}, "formation_energy_with_fermi_level_in_mid_gap_eV": 1.52, "growth_for_these_energies": {"favours_the_defect": "most", "chemical_potentials_from_elements_at_0_K_eV": {"P": -0.03}, "in_equilibrium_with": ["solid SiP₂ from the Materials Project", "solid BaP₁₀ from the Materials Project"]}, "opposite_growth": {"chemical_potentials_from_elements_at_0_K_eV": {"P": -0.39}, "in_equilibrium_with": ["elemental Si", "solid BaSiP₂ from Alexandria"], "adds_to_formation_energy_eV": 0.36}, "unpaired_electrons": {"+3": 0, "+2": 1, "+1": 0}, "capture_of_a_carrier": {"charge_before": 3, "captures": "electron", "zero_phonon_line_eV": 0.77, "relaxation_energy_eV": 0.25, "mean_phonon_energy_meV": 29, "huang_rhys_factor": 8.5, "classical_barrier_to_nonradiative_capture_eV": 0.28, "emission_peak_if_radiative_eV": 0.52, "emission_width_at_300_K_eV": 0.28}}, "structure": {"cell": {"a": 6.218, "b": 8.157, "c": 8.203, "alpha": 106.8, "beta": 98.75, "gamma": 105.32}, "sites": [["Ba", "1a", -0.002, 0.0011, 0.0004], ["Si", "1a", 0.0407, 0.825, 0.4482], ["Si", "1a", 0.2354, 0.586, 0.0878], ["Si", "1a", 0.4145, 0.2986, 0.7394], ["Si", "1a", 0.4861, 0.6427, 0.5236], ["Si", "1a", 0.5692, 0.0114, 0.3634], ["Si", "1a", 0.6651, 0.3833, 0.1722], ["Si", "1a", 0.9463, 0.4645, 0.6196], ["P", "1a", 0.1008, 0.3566, 0.8182], ["P", "1a", 0.2087, 0.7265, 0.6459], ["P", "1a", 0.2784, 0.092, 0.4575], ["P", "1a", 0.3527, 0.4327, 0.2535], ["P", "1a", 0.4493, 0.8453, 0.0837], ["P", "1a", 0.5436, 0.1678, 0.9136], ["P", "1a", 0.6659, 0.554, 0.7262], ["P", "1a", 0.7554, 0.9069, 0.5576], ["P", "1a", 0.8352, 0.255, 0.3486], ["P", "1a", 0.9178, 0.6393, 0.1659]], "relaxed_in": "r²SCAN", "starting_structure": "a calculated one from the Open Quantum Materials Database"}, "ground_state": {"method": "r²SCAN", "program": "our DFT code", "energy_above_hull_meV_per_atom": 0, "magnetic_order": "none"}, "notes_on_the_results": {"notes": ["Aligned by the mean electrostatic potential, HSE06's valence-band top lies 0.29 eV below r²SCAN's, and its conduction-band bottom 0.09 eV above r²SCAN's, whose gap is 1.00 eV with the supercell's settings. Unless it is said below, a deep level stays put while those edges move, so its depth changes by that edge's shift.", "The level (+1/0) is shallow: no deeper state of its electron was found by a search that began in PBEsol, and a hydrogen-like model with a calculated band mass of 0.38 free-electron masses binds it by roughly 0.027 eV. No negative state was found to be stable in the gap (though the crossing (+1/−1) lies only 0.02 eV inside the conduction band).", "At a charge of +1, it has 2 P at 2.16 Å. At a charge of +2, with one unpaired electron and 50% of the atoms' spin on two P, it has 3 P at 2.25 to 2.32 Å. At a charge of +3, it has 3 P at 2.24 Å.", "At a charge of −1 it or the atoms near it can rearrange, but the best such structure that was found misses being stable by 0.07 eV where it comes nearest: it has 1 P at 2.06 Å and 1 Si at 2.13 Å, and one P atom has moved 1.0 Å away from it.", "From its element at 0 K, whatever else that would form, it costs 0.03 eV less.", "At a charge of +3 the defect can capture an electron from the conduction-band bottom, which frees 0.77 eV. The atoms then move, by 1.8 amu^½ Å in mass-weighted distance, and give 0.25 eV to phonons, so the emission peaks at 0.52 eV. Of that relaxation, 0.09 eV is the correction for the cell's size, mostly for the ions' polarisation beyond it. The motion and its forces are only those within the cell. By the forces that set off that motion, the phonons' mean energy is 29 meV, and so the Huang–Rhys factor is 8.5. That makes the band 0.20 eV wide at half its height in the cold, and 0.28 eV at 300 K. The two states' parabolas cross 0.28 eV up, which is the classical barrier to capture without light. Any error in HSE06's gap passes into these energies. Stiff modes rule the phonons' mean energy, so the Huang–Rhys factor is a lower bound. In our tests in GaN, this method's emission peaks were 0.15 to 0.9 eV too low.", "The search stops at a charge of +3, though the defect has more electrons to lose. So a level may be missing, and the formation energy too high where the Fermi level is low.", "With the Fermi level at the valence-band top, the formation energy is 6.28 eV at a charge of −2 and 8.20 eV at −3. By these runs those charges are never stable, and in a larger cell the defect may not keep them.", "With the Fermi level less than 0.16 eV above the valence-band top its energy is below zero, so it would form until it had pushed the Fermi level back.", "The size correction reaches 1.7 eV, so the energy at a charge of +3 is less sure. The charge +2 is stable by only 0.08 eV, which is within this method's error, so it may not be stable at all. Each charge's spin was chosen at a k-point that splits degenerate levels, and in PBEsol unless another came close there, so a higher one may be the true one. Only its likeliest places were calculated, so a lower one may have been missed. Only the nearest neighbours are listed, so longer bonds may be left out.", "The remaining notes are on the crystal's structure and ground state.", "At its size, the gap in r²SCAN is typically 20 to 40% too narrow, by our tests, and can be under half the real one."]}, "run_times": {"this_property": ["Our DFT code, r²SCAN single point (18 atoms, 36 k-points): 16 s on 4 vCPUs (AMD EPYC).", "Our DFT code, HSE06 single point with band energies (18 atoms, 45 k-points, bands at 5 k-points): 11 min on 32 vCPUs (AMD EPYC).", "Our DFT code, r²SCAN single point with band energies (18 atoms, 60 k-points, bands at 4 k-points): 9 s on 16 vCPUs (AMD EPYC).", "Our DFT code, r²SCAN DFPT Γ-point phonons, permittivity and Born charges with their ground state (18 atoms, 80 k-points, further k-points of its own for the field's response): 3.5 min on 16 vCPUs (AMD EPYC).", "pydefect, finite-size charge corrections, 31 runs: 2 to 4 s each on 4 vCPUs, summing to 75 s.", "Its runs, timed or not, include those on the perfect crystal, and any on an element, but not those behind its hull of competing phases."]}}